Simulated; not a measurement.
{"formula": "V3O5F", "space_group": "Pmn2_1", "property": "Bader charges", "method": {"name": "r²SCAN+U (U = 1 eV on V), with Bader's analysis of the density", "program": "our DFT code", "known_error": "In our tests on over 100 crystals, our DFT code's and VASP's mean charges of an element differed by 0.01 e in the median, and by about 0.3 e at most, in perchlorates, where our DFT code's match a calculation with all the electrons."}, "notes": ["Sites are numbered by element in the order of the structure's list, and are given only where an element's atoms differ by 0.05 e or more.", "A Bader charge is not an oxidation state: in a salt it's usually smaller, and in an alloy it also counts how the atoms share the space.", "Our own script averages the atoms' charges, and gives any maximum of the density on a bond between two like atoms of a non-metal or metalloid to those atoms.", "The remaining notes are on the crystal's structure and ground state.", "In our tests on oxides, the gap in r²SCAN with a U missed measured ones by 0.5 eV on average, and was about as often too wide as too narrow.", "r²SCAN+U can choose the wrong magnetic order, or give one to a crystal that really has none."], "structure": {"cell": {"a": 2.986, "b": 4.541, "c": 13.613}, "sites": [["V", "2a", 0, 0.2031, 0], ["V", "2a", 0, 0.2118, 0.3139], ["V", "2a", 0, 0.2915, 0.6569], ["O", "2a", 0, 0.5162, 0.2242], ["O", "2a", 0, 0.5741, 0.5506], ["O", "2a", 0, 0.9275, 0.0883], ["O", "2a", 0, 0.9543, 0.4208], ["O", "2a", 0, 0.9727, 0.7559], ["F", "2a", 0, 0.5593, 0.8863]], "relaxed_in": "r²SCAN+U (U = 1 eV on V)", "starting_structure": "a calculated one from the Materials Project"}, "values": {"mean_charges_e": {"V": 2.16, "O": -1.14, "F": -0.77}, "charges_of_unlike_sites_e": {"V1": 2.2, "V2": 2.22, "V3": 2.07}, "mean_basin_volumes_Å3": {"V": 7.2, "O": 11.8, "F": 11.5}}, "ground_state": {"method": "r²SCAN+U", "program": "our DFT code", "energy_above_hull_meV_per_atom": 0, "magnetic_order": "ferromagnetic"}, "run_times": {"this_property": ["Our DFT code, r²SCAN+U single point with Bader charges (18 atoms, 192 k-points, spin-polarised): 44 s on 16 vCPUs (AMD EPYC)."]}}